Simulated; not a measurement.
{"material": "amorphous SiO₂/largely crystalline HfO₂ with an oxide layer of Pm", "family": "dipole layers between amorphous silica and largely crystalline hafnia", "design": {"dopant": "Pm", "codopant": null, "share": 50}, "added_cations_1e14_per_cm2": {"Pm": 7.26}, "method": "Learned potentials made this structure. NEP89 quenched the two films, and PET-MAD relaxed them, and then, with every mass set to 25 u, melted the middle of the stack at 5000 K, held it at 3200 K for 4.5 ps, cooled it to 1400 K in 9 ps and then to 100 K, and relaxed it. r²SCAN in our DFT code at 500 eV (PAW, Γ point, dipole correction) then relaxed it for up to 12 steps, towards 0.12 eV/Å. Atoms tagged 0 stayed where the potentials put them, and those tagged 2 moved as one body. The undoped stacks' and crystalline oxides' values were calculated beforehand in our DFT code, with the same PAW files. A threshold shift is the vacuum step of a blank, which is the same stack with a layer of HfO₂, less this stack's. The learned potential is poor for open 4f shells, so it melted La in place of Pm, and only the DFT relaxation tells the two apart. There Pm is trivalent, with its 4f electrons held in the core, so their levels are left out of the gap.", "check_against_measurements": "This method missed its check: for six elements, differences between mean shifts were 0.32 V off, where 0.25 was allowed and predicting no change gives 0.44. That supports a large change's direction, and not its size. The other quantities are unchecked. No measured shift was compared for Pm.", "limits": "There is no silicon channel, gate metal or fixed charge, and the layer was put at the interface by hand. The potentials have no explicit long-range electrostatics. PET-MAD's energies favour large dipoles more than r²SCAN's do, so it probably exaggerates differences between layers. The slab's free faces can set its gap. The melt's height is fixed by an assumed volume for each oxide, which the added thickness mostly repeats.", "note": "This is one small glass. Its step scatters from glass to glass by 0.6 to 1.2 V, depending on the layer, so only the mean of many is a prediction. A state's shares are as our DFT code divides it among the atoms, and another division would give other shares.", "caution": "Some of these results are doubtful; see the notes after them.", "zero_of_the_shifts": "The blank only adds HfO₂ to HfO₂, which should shift nothing, yet its vacuum step lies 0.26 ± 0.05 V from that of the stack with no layer, for an unknown cause. So the zero of these shifts is unsure by about that much, and those from the blank were mostly more negative than the measured ones.", "threshold_shift_of_all_cells_V": {"mean": -0.532, "standard_error": 0.08, "cells": 127, "mean_from_the_stack_with_no_layer": -0.267}, "r2SCAN": {"vacuum_step_hafnia_less_silica_eV": -0.95, "slab_gap_eV": 4.345, "highest_filled_state_shares": {"O": 0.96, "Si": 0.0, "Hf": 0.04, "Pm": 0.0}, "lowest_empty_state_shares": {"O": 0.48, "Si": 0.02, "Hf": 0.3, "Pm": 0.2}, "threshold_shift_V": -0.339, "largest_force_left_eV_per_angstrom": 0.099, "dopants": {"Pm": {"effective_coordination_number": 5.0, "oxygen_bond_angstrom": 2.353, "share_of_its_oxygens_on_Si": 0.46, "share_of_its_oxygens_on_Hf": 0.69}}, "Si_O_Si_bridges": 41, "oxygens_on_one_Si": 15, "O_O_bonds": 0}, "structure_from_the_learned_potentials": {"cell_angstrom": [10.5, 10.5, 29.0], "elements": "O O O Si O Si Si Si Si O O O Si O O Si O O Si O Si O O Si O Si O Si O Si O O O O O Si O O Si O Si O O O O O O Si O O O O O O O Si O Si Si Si Si O Si O O O O O Si O O O O Hf O Hf Hf O O O O O O O O O Hf Hf O O O Hf O Hf O O O O Hf O Hf O O O Hf O Hf Hf O O O O Hf Hf Hf O Hf Hf O Hf O O O Hf Hf Hf O O O Hf O Hf O O O O O O O O Hf O O O O Pm O O Pm Pm O O O O O O Pm Pm O Pm Pm O O Pm", "tags": "10100111100101111100001100001000111111010101001000010001111010110101010022122122122221112121112222212211211121221221111211112212122111212111122211111111111111111111", "positions_angstrom": [[3.16, 5.67, 9.529], [8.64, 5.703, 7.376], [2.023, 9.844, 9.204], [5.654, 4.928, 6.566], [6.681, 10.021, 8.676], [6.097, 1.005, 8.977], [1.299, 3.989, 11.986], [4.905, 5.546, 16.04], [1.782, 4.923, 9.087], [6.353, 4.644, 8.013], [8.553, 8.902, 7.258], [1.56, 2.378, 11.958], [1.719, 0.686, 8.357], [5.686, 9.226, 11.233], [8.417, 3.641, 14.468], [0.686, 1.503, 10.879], [4.896, 0.895, 10.086], [9.686, 2.118, 10.684], [2.967, 1.622, 5.788], [2.766, 3.223, 5.477], [8.082, 9.222, 8.755], [2.188, 3.916, 7.846], [7.535, 7.907, 9.727], [2.019, 9.34, 10.8], [8.873, 7.211, 5.229], [7.969, 4.474, 8.223], [9.904, 9.843, 5.217], [2.728, 4.519, 6.431], [7.2, 1.94, 9.738], [0.227, 0.651, 5.758], [0.451, 7.987, 6.599], [4.494, 1.259, 5.295], [7.871, 3.282, 12.011], [9.232, 9.778, 9.667], [8.387, 4.306, 9.756], [3.546, 7.213, 9.128], [1.401, 1.799, 9.467], [9.603, 1.602, 13.322], [8.563, 2.838, 5.835], [9.892, 5.904, 16.319], [8.208, 5.837, 5.805], [4.913, 0.837, 12.907], [2.876, 1.287, 7.382], [3.19, 8.082, 10.432], [8.455, 3.114, 7.449], [5.592, 3.574, 5.701], [10.386, 4.073, 12.848], [9.53, 8.482, 6.044], [0.432, 0.506, 7.374], [6.58, 5.996, 5.758], [1.726, 0.815, 5.096], [3.601, 4.726, 16.571], [4.114, 5.325, 6.692], [0.811, 6.047, 8.385], [7.326, 1.817, 5.42], [6.022, 7.802, 10.428], [1.202, 8.117, 11.607], [4.724, 0.039, 11.492], [8.336, 5.858, 16.869], [1.43, 6.865, 7.133], [8.282, 2.843, 10.477], [1.761, 5.754, 5.982], [9.089, 3.095, 13.113], [1.034, 4.405, 10.414], [8.563, 4.352, 5.149], [5.859, 4.442, 15.31], [5.712, 1.647, 7.533], [5.153, 7.413, 9.086], [5.797, 2.002, 5.963], [0.723, 10.456, 11.312], [2.737, 7.598, 7.763], [9.898, 2.016, 5.454], [8.244, 3.159, 22.091], [9.718, 10.158, 23.475], [6.903, 9.694, 17.921], [9.72, 3.158, 23.475], [1.881, 8.408, 22.372], [7.051, 8.31, 20.266], [0.514, 4.906, 23.843], [2.994, 6.658, 22.088], [8.856, 6.463, 13.048], [5.715, 6.66, 21.894], [8.573, 1.409, 23.904], [3.322, 4.908, 23.902], [8.242, 6.661, 22.092], [4.485, 0.423, 19.523], [3.295, 2.823, 16.945], [1.195, 3.236, 19.625], [0.513, 8.409, 23.846], [9.765, 9.408, 18.723], [5.714, 10.158, 21.894], [3.45, 0.751, 14.405], [1.947, 8.436, 20.281], [7.964, 3.184, 19.035], [0.468, 3.157, 21.887], [5.762, 1.408, 23.851], [2.996, 3.158, 22.087], [8.574, 8.41, 23.904], [4.468, 3.157, 23.478], [4.536, 7.964, 19.286], [7.131, 1.41, 22.379], [3.321, 1.409, 23.901], [1.842, 5.027, 20.26], [6.934, 4.743, 20.129], [7.133, 4.909, 22.378], [3.165, 10.102, 11.75], [2.944, 6.729, 19.611], [6.144, 6.654, 19.334], [0.465, 10.157, 21.888], [1.72, 7.007, 18.129], [0.466, 6.659, 21.889], [8.574, 4.911, 23.903], [6.261, 10.182, 19.733], [7.129, 8.41, 22.381], [1.883, 4.907, 22.372], [2.324, 10.304, 17.689], [2.645, 10.27, 19.558], [4.996, 3.441, 19.867], [2.273, 2.361, 15.224], [4.465, 10.158, 23.478], [9.787, 3.695, 19.402], [4.591, 1.575, 15.927], [5.87, 3.06, 18.186], [8.867, 10.345, 17.208], [1.882, 1.409, 22.371], [9.718, 6.659, 23.475], [4.503, 5.359, 19.684], [5.763, 4.908, 23.848], [10.036, 1.158, 16.051], [4.466, 6.657, 23.478], [5.717, 3.158, 21.893], [10.198, 0.023, 14.4], [1.654, 1.349, 20.262], [1.32, 3.146, 17.613], [3.32, 8.408, 23.9], [8.063, 4.28, 17.188], [0.513, 1.409, 23.843], [4.623, 6.665, 14.859], [7.606, 10.399, 15.533], [8.077, 6.668, 18.274], [9.709, 7.291, 14.674], [2.993, 10.159, 22.088], [8.242, 10.159, 22.091], [5.761, 8.408, 23.853], [7.699, 6.742, 15.579], [6.841, 2.331, 15.94], [8.235, 1.66, 17.803], [9.289, 8.987, 13.497], [1.998, 8.533, 16.307], [9.464, 8.235, 11.367], [1.178, 7.166, 14.432], [7.054, 1.518, 20.228], [5.582, 6.398, 17.294], [10.054, 8.973, 15.951], [3.999, 9.482, 15.152], [3.302, 2.924, 19.031], [6.862, 5.511, 13.415], [10.056, 7.474, 19.511], [2.41, 4.897, 12.655], [0.153, 3.426, 15.774], [2.934, 7.046, 12.895], [5.951, 6.704, 11.609], [1.639, 10.281, 14.363], [6.032, 8.74, 15.958]]}, "structure_after_r2SCAN": {"cell_angstrom": [10.5, 10.5, 29.0], "elements": "O O O Si O Si Si Si Si O O O Si O O Si O O Si O Si O O Si O Si O Si O Si O O O O O Si O O Si O Si O O O O O O Si O O O O O O O Si O Si Si Si Si O Si O O O O O Si O O O O Hf O Hf Hf O O O O O O O O O Hf Hf O O O Hf O Hf O O O O Hf O Hf O O O Hf O Hf Hf O O O O Hf Hf Hf O Hf Hf O Hf O O O Hf Hf Hf O O O Hf O Hf O O O O O O O O Hf O O O O Pm O O Pm Pm O O O O O O Pm Pm O Pm Pm O O Pm", "tags": "10100111100101111100001100001000111111010101001000010001111010110101010022122122122221112121112222212211211121221221111211112212122111212111122211111111111111111111", "positions_angstrom": [[3.186, 5.679, 9.509], [8.64, 5.703, 7.376], [2.04, 9.832, 9.177], [5.654, 4.928, 6.566], [6.681, 10.021, 8.676], [6.107, 1.01, 8.97], [1.366, 4.023, 11.96], [5.109, 5.944, 15.766], [1.798, 4.934, 9.076], [6.353, 4.644, 8.013], [8.553, 8.902, 7.258], [1.589, 2.405, 11.941], [1.719, 0.686, 8.357], [5.717, 9.249, 11.226], [8.489, 3.8, 14.412], [0.698, 1.523, 10.877], [4.877, 0.893, 10.034], [9.703, 2.135, 10.652], [2.967, 1.622, 5.788], [2.766, 3.223, 5.477], [8.082, 9.222, 8.755], [2.188, 3.916, 7.846], [7.593, 7.934, 9.775], [2.058, 9.342, 10.767], [8.873, 7.211, 5.229], [7.969, 4.474, 8.223], [9.904, 9.843, 5.217], [2.728, 4.519, 6.431], [7.193, 1.949, 9.758], [0.227, 0.651, 5.758], [0.451, 7.987, 6.599], [4.494, 1.259, 5.295], [7.91, 3.379, 11.986], [9.226, 9.866, 9.615], [8.411, 4.315, 9.738], [3.593, 7.212, 9.102], [1.425, 1.798, 9.467], [9.654, 1.727, 13.248], [8.563, 2.838, 5.835], [10.062, 6.024, 16.084], [8.208, 5.837, 5.805], [4.948, 0.922, 12.811], [2.876, 1.287, 7.382], [3.269, 8.086, 10.416], [8.455, 3.114, 7.449], [5.592, 3.574, 5.701], [10.468, 4.161, 12.842], [9.53, 8.482, 6.044], [0.432, 0.506, 7.374], [6.58, 5.996, 5.758], [1.726, 0.815, 5.096], [3.746, 5.226, 16.283], [4.114, 5.325, 6.692], [0.811, 6.047, 8.385], [7.326, 1.817, 5.42], [6.053, 7.822, 10.419], [1.237, 8.096, 11.504], [4.738, 0.061, 11.446], [8.524, 6.116, 16.666], [1.43, 6.865, 7.133], [8.295, 2.859, 10.466], [1.761, 5.754, 5.982], [9.135, 3.212, 13.068], [1.058, 4.412, 10.398], [8.563, 4.352, 5.149], [6.027, 4.752, 15.14], [5.712, 1.647, 7.533], [5.203, 7.421, 9.058], [5.797, 2.002, 5.963], [0.748, 10.467, 11.296], [2.737, 7.598, 7.763], [9.898, 2.016, 5.454], [8.308, 3.584, 21.818], [9.782, 10.583, 23.202], [6.95, 10.0, 17.654], [9.784, 3.583, 23.203], [1.945, 8.833, 22.099], [7.088, 8.72, 20.011], [0.578, 5.331, 23.57], [3.058, 7.083, 21.815], [9.068, 6.656, 12.886], [5.779, 7.085, 21.621], [8.637, 1.835, 23.631], [3.386, 5.333, 23.629], [8.306, 7.086, 21.819], [4.49, 0.75, 19.208], [3.435, 3.324, 16.689], [1.313, 3.666, 19.346], [0.577, 8.834, 23.573], [9.802, 9.726, 18.63], [5.778, 10.584, 21.622], [3.57, 1.01, 14.362], [2.015, 8.813, 20.016], [8.078, 3.537, 18.847], [0.532, 3.583, 21.615], [5.826, 1.833, 23.578], [3.06, 3.584, 21.814], [8.638, 8.836, 23.631], [4.532, 3.582, 23.205], [4.647, 8.345, 19.002], [7.195, 1.835, 22.106], [3.385, 1.834, 23.628], [1.927, 5.465, 19.991], [7.04, 5.141, 19.867], [7.197, 5.334, 22.105], [3.194, 10.102, 11.71], [3.082, 7.134, 19.36], [6.284, 7.062, 19.063], [0.529, 10.582, 21.616], [1.812, 7.394, 17.891], [0.53, 7.084, 21.616], [8.638, 5.336, 23.63], [6.27, 10.559, 19.446], [7.193, 8.835, 22.108], [1.947, 5.332, 22.099], [2.253, 10.619, 17.455], [2.625, 10.664, 19.289], [5.113, 3.844, 19.6], [2.375, 2.705, 15.046], [4.529, 10.583, 23.206], [9.899, 4.076, 19.123], [4.725, 2.011, 15.746], [5.964, 3.446, 17.917], [8.978, 10.649, 17.095], [1.946, 1.834, 22.099], [9.782, 7.084, 23.202], [4.63, 5.763, 19.382], [5.827, 5.333, 23.575], [10.217, 1.411, 15.982], [4.53, 7.082, 23.205], [5.781, 3.583, 21.621], [10.302, 0.209, 14.356], [1.717, 1.788, 19.986], [1.475, 3.676, 17.357], [3.384, 8.833, 23.627], [8.123, 4.579, 17.007], [0.577, 1.834, 23.57], [4.926, 6.984, 14.491], [7.869, 10.662, 15.318], [8.321, 6.979, 18.052], [9.956, 7.482, 14.51], [3.057, 10.584, 21.815], [8.306, 10.584, 21.818], [5.825, 8.833, 23.58], [7.904, 7.004, 15.371], [6.936, 2.684, 15.873], [8.304, 1.97, 17.633], [9.456, 9.167, 13.395], [2.172, 8.854, 16.081], [9.566, 8.443, 11.324], [1.442, 7.408, 14.297], [7.042, 1.931, 19.969], [5.763, 6.856, 16.99], [10.247, 9.151, 15.855], [4.188, 9.806, 15.216], [3.419, 3.343, 18.773], [7.077, 5.748, 13.325], [10.304, 7.756, 19.2], [2.501, 4.929, 12.587], [0.26, 3.586, 15.575], [3.056, 7.035, 12.728], [5.957, 6.713, 11.579], [1.767, 10.547, 14.33], [6.278, 9.039, 15.686]]}, "notes_on_the_results": {"known_limit": "Where our DFT code holds a lanthanide's 4f shell in the core, it uses pslibrary's PAW files with an added f projector. That projector was set by agreement with VASP, so a repeat in VASP isn't wholly independent. "}, "run_times": ["melt and quench of 2 cells with the learned potential PET-MAD, 64 runs (164 atoms): 2,072 to 5,028 s each on 4 vCPUs (AMD EPYC, Intel Xeon).", "r²SCAN relaxation in our DFT code, 128 runs (164 atoms): 156 to 1,005 s each on 16 vCPUs (AMD EPYC, Intel Xeon).", "HSE06 single point in our DFT code, 4 runs (164 atoms): 430 to 716 s each on 16 vCPUs (AMD EPYC, Intel Xeon)."]}